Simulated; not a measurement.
{"film": "amorphous InGaZnO₄", "defect": "an oxygen vacancy", "method": "Plane-wave PAW DFT in VASP 6.6.1, with the potentials In_d, Ga_d_GW, Zn, O and H, at 450 eV, in a periodic amorphous cell of about 72 metal atoms, made self-consistent at the one k-point (¼, ¼, ¼). Each run begins with a rough one in PBEsol, which in a charged cell gives a BRMIX warning, as it starts from neutral atoms. Every run is a single point at a structure that r²SCAN relaxed in our DFT code, in a cell that a learned potential had quenched. A defect's structure is a minimum from a search about one site. It needn't be the lowest there, nor its charge the stable one. The cell has one defect for about 100 O, and a uniform background cancels any charge. Its O are matched to the perfect film's by the least movement, which also names any vacant site, and a distance from the defect is from the nearest of that site and its H. r²SCAN and LAK are meta-GGAs, and HSE06 is a screened hybrid. A quadrupole coupling, as NMR sees it, is C_Q = eQV_zz/h, where V_zz is the largest principal value in size of the electric field gradient at the nucleus, with the atoms at rest and no spin. η is that tensor's asymmetry, from 0 to 1, and near 1 the sign of C_Q means little. Q is 2.85783 for ²H, −25.58 for ¹⁷O, 772 for ¹¹⁵In, 107 for ⁷¹Ga and 122 for ⁶⁷Zn, in mb (Pyykkö, Mol. Phys. 116, 1328, 2018), the last good to 8%. The cores are frozen, so their polarisation is left out. The atoms described are any H, any hydroxyl's O, the nearest metal to any H on metal and, where electrons are trapped, the nearby metal or pair of metals whose spheres gain most s electrons in r²SCAN. Beside an H, those must also match the metals that hold the electrons in our DFT code. If that leaves no O or no metal, the most changed one is added, which is that within 4 Å whose 1s level the defect moves most, up or down. In, Ga and Zn count as bonded to O within 2.65, 2.35 and 2.5 Å, and to H within 2.45, 2.2 and 2.25, and H to O within 1.3.", "film's_making": "The film is modelled by 8 cubic, periodic and stoichiometric cells of 168 atoms, with no surface and no hydrogen of their own. A learned potential cooled each from a melt, at 10 K/ps from 1,900 to 700 K, at no pressure. r²SCAN relaxed the cells to zero pressure, though a cube keeps a shear stress of about 1 GPa, and aged them: it put a vacancy (neutral, and +2) or a proton at each O, or a hydride beside each metal atom, relaxed, undid that and relaxed again, and kept any form that was over 0.04 eV lower with no O–O or metal–metal bond. A wider search can still find lower ones. A sputtered or ALD film isn't made so, and its structure may differ.", "known_errors": "Against PySCF's r²SCAN with all electrons in 11 small molecules, the gradients at In, Ga and Zn were on average 10 to 12% too small with the usual potentials, and 2 to 4% with semicore ones, which free the next s and p shells. With either they were about 4% too small at O, and 3% too large at H. In four cells of amorphous InGaZnO₄, semicore potentials raised In's by 10%, Ga's by 9% and Zn's by 4%. No value here is corrected for that. In five defects' cells with the usual potentials, a cutoff of 600 eV or four k-points moved an element's in r²SCAN by under 1% on average. No larger cell was tried, and no second code has repeated a film.", "lab_check": "Against seven measured couplings of Zn, Ga and O in crystalline oxides and hydroxides, r²SCAN's median miss was 20%, which misses our bar of 15%, LAK's 20% and HSE06's 18%. r²SCAN's were 20 to 26% too small at three Ga, 43% at the one Zn, and up to 17% too large at three O. With semicore potentials, which we tried afterwards, its median miss was 18%. We found none at In or H, or in a film.", "series": "Quadrupole couplings: oxygen vacancies in amorphous InGaZnO₄", "cell": {"name": "cell 7, site 117", "atoms_with_no_defect": "In24 Ga24 Zn24 O96", "side_Å": 12.85, "film's_density_g/cm³": 5.84}, "charge": "0", "metals_about_the_vacant_site_in_the_perfect_film": "InGaZn", "atoms_within_4_Å_of_the_defect_or_described_below,_by_their_numbers_in_this_cell,_xyz_in_Å": "the vacant site: 0.00 0.00 0.00; In 2: -0.76 1.33 -0.52; Ga 42: -0.13 -0.04 1.68; Zn 68: 2.02 -0.31 -0.92; O 154: 1.22 -2.05 -1.29; O 133: -0.39 1.32 -2.56; O 88: 1.13 0.93 2.57; Zn 69: -0.62 -2.61 -1.30; O 79: 0.24 -1.73 2.49; O 103: -1.77 0.51 2.45; O 82: 3.05 0.71 0.26; O 96: -2.94 1.10 -0.43; O 89: -1.67 -1.48 -2.47; O 87: -1.20 3.09 0.68; O 155: 2.21 0.15 -2.77; Ga 37: 2.71 1.53 1.83; Zn 64: -0.72 -0.23 -3.73; In 6: -3.44 -0.67 -1.61; Ga 44: -0.47 -3.40 1.79", "nuclei": [{"nucleus": "¹⁷O of atom 82", "is": "the most changed O within 4 Å", "neighbours_(and_how_many_O_each_metal_has)": "Ga at 1.81 Å (4 O), Zn at 1.86 Å (3 O), Zn at 2.03 Å (4 O)", "from_the_defect_Å": 3.14, "in_the_perfect_film": "Ga at 1.81 Å (4 O), Zn at 1.93 Å (4 O), Zn at 2.00 Å (4 O)", "moved_from_there_Å": 0.06, "in_the_perfect_film_in_r²SCAN": {"C_Q_MHz": 4.27, "η": 0.47}, "C_Q_MHz": {"r²SCAN": 4.48, "LAK": 4.1, "HSE06": 4.68}, "η": {"r²SCAN": 0.64, "LAK": 0.67, "HSE06": 0.64}}, {"nucleus": "¹¹⁵In of atom 2", "is": "a metal with a share of the trapped electrons", "neighbours": "O at 2.07, 2.17 and 2.19 Å; nearest metal Ga at 2.66 Å", "from_the_defect_Å": 1.62, "in_the_perfect_film": "O at 2.04, 2.11, 2.11, 2.19 and 2.60 Å; nearest metal Ga at 2.95 Å", "moved_from_there_Å": 0.52, "s_electrons_gained_in_r²SCAN": 0.12, "in_the_perfect_film_in_r²SCAN": {"C_Q_MHz": -288, "η": 0.55}, "C_Q_MHz": {"r²SCAN": 301, "LAK": 304, "HSE06": 321}, "η": {"r²SCAN": 0.56, "LAK": 0.58, "HSE06": 0.59}}, {"nucleus": "⁷¹Ga of atom 42", "is": "a metal with a share of the trapped electrons", "neighbours": "O at 1.83, 1.89 and 1.91 Å; nearest metal In at 2.66 Å", "from_the_defect_Å": 1.68, "in_the_perfect_film": "O at 1.81, 1.82, 1.86 and 1.88 Å; nearest metal Ga at 3.15 Å", "moved_from_there_Å": 0.14, "s_electrons_gained_in_r²SCAN": 0.07, "in_the_perfect_film_in_r²SCAN": {"C_Q_MHz": 8.9, "η": 0.73}, "C_Q_MHz": {"r²SCAN": -11.5, "LAK": -12.5, "HSE06": -11.8}, "η": {"r²SCAN": 0.76, "LAK": 0.74, "HSE06": 0.78}}], "other_atoms_within_4_Å": {"columns": "the atom (and its neighbours), its distance from the defect in Å, C_Q in MHz in the perfect film in r²SCAN, the same here in r²SCAN, LAK and HSE06, and η here in r²SCAN", "rows": ["Zn 68 (3 O, was 4 O) 2.24 28.4 48.3 48.9 48.7 0.41", "O 154 (GaZn2, was GaZn3) 2.71 2.15 3.39 3.16 3.54 0.52", "O 133 (InZn2) 2.91 5.78 5.42 5.15 5.60 0.82", "O 88 (Ga2Zn) 2.96 4.67 4.58 4.25 4.78 0.50", "Zn 69 (4 O) 2.98 17.4 16.8 17.2 17.1 0.42", "O 79 (Ga3) 3.04 6.16 6.23 5.88 6.43 0.36", "O 103 (In2Ga) 3.07 4.72 4.84 4.51 5.07 0.34", "O 96 (In3Zn) 3.17 -2.98 -2.73 -2.61 -2.83 0.66", "O 89 (In2Zn2) 3.33 1.84 1.88 1.82 1.91 0.29", "O 87 (In2Ga) 3.38 6.48 5.97 5.52 6.28 0.53", "O 155 (InZn3) 3.55 1.25 -1.05 -1.01 -1.14 0.92", "Ga 37 (4 O) 3.61 -15.7 -13.6 -13.6 -14.2 0.69", "Zn 64 (4 O) 3.81 20.6 19.3 19.8 19.6 0.75", "In 6 (5 O) 3.86 171 183 180 192 0.65", "Ga 44 (5 O) 3.87 -15.5 -15.7 -15.8 -16.2 0.31"]}, "run_times": ["r²SCAN ground state, with core levels and field gradients, in VASP, 2 runs (167 to 168 atoms): 541 to 816 s each on 16 vCPUs (AMD EPYC).", "LAK ground state, with core levels and field gradients, in VASP (167 atoms): 664 s on 16 vCPUs (AMD EPYC).", "HSE06 ground state, with core levels and field gradients, in VASP (167 atoms): 3,284 s on 16 vCPUs (AMD EPYC)."]}